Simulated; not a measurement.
{"formula": "Si", "space_group": "P2_1/m", "property": "relaxed structure and formation energy", "method": {"name": "r²SCAN", "program": "dft", "known_error": "On elements in our tests, it missed measured volumes by 1.5% on average. Its competing phases and elements may have used any of our builds. Put on one zero, their energies agreed within 0.13 meV per atom in nine of ten, but about one magnetic run in fifty ended in another state."}, "notes": ["A learned potential took the relaxation's first steps, and DFT finished it. No distortion of lower symmetry was looked for, except any that an order of spins or orbitals brings, so the crystal may be unstable against one.", "The hull is built from a list of measured and predicted phases of these elements, in the same method. Most of those were relaxed by a learned potential and then loosely by DFT, which in a few left the potential's cell as it was.", "A label such as Si1 counts that element's sites, in the structure's order.", "The formation energy is relative to diamond Si."], "caution": "Some of these results are doubtful; see the notes after them.", "values": {"formation_energy_eV_per_atom": 0.093, "energy_above_hull_meV_per_atom": 94, "cohesive_energy_eV_per_atom": 4.57, "band_gap_eV": 0.45, "gap_is_direct": true, "least_direct_gap_eV": 0.45, "density_g_per_cm3": 2.25, "volume_Å3_per_atom": 20.75, "magnetic_order": "none", "dimensions_of_bonding": 3, "is_polar": false, "nearest_neighbours_Å": {"Si–Si": 2.28}, "neighbours": {"Si1": "4 Si (1 at 2.35, 1 at 2.38 and 2 at 2.40 Å) [tetrahedron, angles 100 to 116°]", "Si2": "4 Si (1 at 2.28, 2 at 2.34 and 1 at 2.35 Å) [tetrahedron, angles 99 to 133°]", "Si3": "4 Si (1 at 2.38, 1 at 2.39 and 2 at 2.40 Å) [tetrahedron, angles 101 to 121°]", "Si4": "4 Si (1 at 2.38 and 3 at 2.39 Å) [tetrahedron, angles 93 to 116°]", "Si5": "4 Si (1 at 2.28, 2 at 2.30 and 1 at 2.38 Å) [tetrahedron, angles 96 to 113°]"}}, "measured": ["Measured on Si (cubic, Fd-3m): band gap 1.11 eV.", "Measured on Si (phase not stated): band gap 1.12 eV (indirect, intrinsic).", "Measured on Si (phase not stated): band gap 1.12 eV (near room temperature).", "Measured on Si (diamond, Fd-3m): cohesive energy 4.66 eV per atom (0 K).", "Measured on Si (Fd-3m): cohesive energy 450 kJ/mol (enthalpy of sublimation).", "Measured on Si (diamond structure, Fd-3m): cohesive energy 4.63 eV per atom.", "Measured on Si (Fd-3m): density 2328 kg/m³ (300 K, n-type).", "Measured on Si (α): density 2.33 g/cm³ (298 K).", "Measured on Si (cubic, Fd-3m): density 2300 kg/m³.", "Measured on Si (Fd-3m): smallest direct gap 3.29 eV (single crystal, 300 K, low-field Schottky-barrier electroreflectance).", "Measured on Si (Fd-3m): smallest direct gap 3.4 eV (300 K).", "Measured on Si (phase not stated): smallest direct gap 3.4 eV (4.2 K, at the Γ point).", "Measured on Si (Fd-3m): volume 20.02 Å³/atom (diffraction).", "Measured on Si (Fd-3m): volume 20.02 Å³/atom (298 K, diffraction)."], "structure": {"cell": {"a": 6.138, "b": 3.848, "c": 9.097, "beta": 105.01}, "sites": [["Si", "2e", 0.0427, 0.25, 0.309], ["Si", "2e", 0.0881, 0.25, 0.0604], ["Si", "2e", 0.1937, 0.25, 0.7027], ["Si", "2e", 0.3864, 0.25, 0.5052], ["Si", "2e", 0.3966, 0.25, 0.9642]], "relaxed_in": "r²SCAN", "before_relaxation": {"source": "a calculated one from the Open Quantum Materials Database", "space_group": "P2_1/m", "cell": {"a": 6.163, "b": 3.864, "c": 9.122, "beta": 104.96}, "sites": [["Si", "2e", 0.0429, 0.25, 0.3094], ["Si", "2e", 0.0876, 0.25, 0.0603], ["Si", "2e", 0.1927, 0.25, 0.7025], ["Si", "2e", 0.3866, 0.25, 0.5053], ["Si", "2e", 0.3965, 0.25, 0.964]]}}, "notes_on_the_results": {"notes": ["With a gap as narrow as this crystal's, r²SCAN can put the wrong valley lowest, as it does in Ge.", "The crystal lies 94 meV per atom above another structure of this formula, a measured one (COD 4104917) in space group Fd-3m. That structure has a formation energy of 0.000 eV per atom and 20.2 Å³ per atom, and is listed with 2 atoms in its primitive cell. On its own mesh of k-points, that structure's gap is 0.8 eV in r²SCAN (a full calculation, which looks between those k-points, may find it up to 1 eV narrower, or closed).", "No moments survive from a start with parallel spins.", "The band gap is direct, at Γ.", "In r²SCAN, a gap as narrow as this crystal's is often half the real one, or less."]}, "run_times": {"relaxation_and_ground_state": ["The learned potential PET-MAD, first guess at the structure, which DFT may not use (10 atoms): 15 s on 4 vCPUs (Intel Xeon).", "r²SCAN single point, 2 runs (10 atoms): 7 s (48 k-points, spin-polarised) and 10 s (196 k-points) on 4 vCPUs (AMD EPYC).", "r²SCAN relaxation (10 atoms, 96 k-points, 5 steps): 5 s on 16 vCPUs (AMD EPYC).", "r²SCAN single point with band energies (10 atoms, 120 k-points, bands at 190 k-points): 6 s on 16 vCPUs (AMD EPYC).", "r²SCAN single point with band energies, 2 runs (10 atoms, 120 k-points): 7 s (bands at 10 k-points) and 11 s (bands at 38 k-points) on 4 vCPUs (AMD EPYC).", "Together these used 6.3 vCPU-minutes."]}}